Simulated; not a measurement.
{"formula": "In2Ga2Ge", "space_group": "P4/mbm", "property": "orbital make-up of the electronic states", "method": {"name": "r²SCAN, with Löwdin's projections of the states", "program": "our DFT code", "known_error": "In our tests on 61 crystals, our DFT code and VASP agreed within 0.05 eV on a centre and 1 point on a share nine times in ten, but another choice of orbitals often changes a share by 10 to 60% of itself, and typically moves a centre by 0.1 eV, or by 0.3 for an early metal's d and 0.7 for a metal's p."}, "notes": ["Our DFT code projects the states on free atoms' orbitals, made orthogonal by Löwdin's method, and our own script averages over energy, so counts and shares are approximate.", "A shell's centre is the mean energy of the middle 80% of its filled states, over all its element's atoms, and its marks are the means around their 10% and 90% points. Its count includes its share of the bonds, so a formally empty shell has one too.", "Energies are from the Fermi level, and states are counted down to −17 eV. A shell may have gaps between its marks, so its centre is a mean and needn't be a level. Weight in a distant band can pull a mark far out, and the centre too.", "Densities of states are of both spins, and are converged to about 5%, except beside narrow peaks and in dips. Those at the Fermi level are averaged over about 0.1 eV, so beside a steep edge they take in its tail.", "The rest of the states lies in shells that aren't named, such as most elements' outer s, or in no orbital, as between the atoms.", "These states are calculated without spin–orbit coupling, which would split In 5p."], "structure": {"cell": {"a": 6.832, "c": 4.803}, "sites": [["In", "4g", 0.18, 0.68, 0], ["Ga", "4h", 0.366, 0.866, 0.5], ["Ge", "2b", 0, 0, 0.5]], "relaxed_in": "r²SCAN", "starting_structure": "a calculated one from the Alexandria database"}, "values": {"filled_shells": {"In 5s": {"electrons_per_atom": 1.3, "centre_eV": -4.1, "lower_mark_eV": -8.0, "upper_mark_eV": -0.8}, "In 5p": {"electrons_per_atom": 1.5, "centre_eV": -3.93, "lower_mark_eV": -9.5, "upper_mark_eV": -0.6}, "Ga 4s": {"electrons_per_atom": 1.2, "centre_eV": -5.69, "lower_mark_eV": -10.1, "upper_mark_eV": -1.3}, "Ga 4p": {"electrons_per_atom": 1.9, "centre_eV": -4.15, "lower_mark_eV": -9.2, "upper_mark_eV": -0.7}, "Ge 4s": {"electrons_per_atom": 1.5, "centre_eV": -7.77, "lower_mark_eV": -10.7, "upper_mark_eV": -2.2}, "Ge 4p": {"electrons_per_atom": 2.5, "centre_eV": -3.26, "lower_mark_eV": -7.6, "upper_mark_eV": -0.5}}, "states_at_the_fermi_level_per_eV_per_atom": 0.37, "mean_states_per_eV_per_atom_in_ranges_from_the_fermi_level": {"−1.5 to 0 eV": 0.42, "−0.3 to 0 eV": 0.44, "0 to 0.3 eV": 0.33, "0 to 1.5 eV": 0.42}, "shares_at_the_fermi_level_percent": {"Ga 4p": 28, "In 5p": 25, "Ge 4p": 19, "In 5s": 12, "Ga 4s": 9, "Ge 4s": 4, "the rest": 3}, "states_at_the_fermi_level_per_eV_per_atom_of_its_element": {"In 5s": 0.11, "In 5p": 0.23, "Ga 4s": 0.087, "Ga 4p": 0.26, "Ge 4s": 0.066, "Ge 4p": 0.35}}, "ground_state": {"method": "r²SCAN", "program": "our DFT code", "energy_above_hull_meV_per_atom": 168, "magnetic_order": "none"}, "notes_on_the_results": {"notes": ["Within 1.5 eV of the Fermi level the density of states, per eV and atom and averaged over about 0.1 eV, is highest (0.53) at −0.35 eV. Within 1.5 eV of the Fermi level it is lowest (0.29) at +0.05 eV."]}, "run_times": {"this_property": ["Our DFT code, r²SCAN single point with density of states (10 atoms, 200 k-points, 1,400-point k-mesh for the density of states): 16 s on 16 vCPUs (AMD EPYC)."]}}